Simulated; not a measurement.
{"formula": "AgCuAl2O4", "space_group": "P-6m2", "property": "point defect", "of": {"defect": "Er on Ag's site"}, "method": {"name": "HSE06 supercell at one k-point, with the atoms held where r²SCAN left them after a search in PBEsol, and corrected for its size, with the 4f electrons of Er held in the core, as many as Er³⁺ has", "program": "VASP 6.6.1, with our DFT code for the band gap and the permittivities, and pydefect 0.10.1 for the correction", "known_error": "This sort of defect wasn't checked systematically, but donors' levels deeper than 0.1 eV were 0.3 eV from measured ones on average, and anion vacancies' 0.5 eV; any level at which the 4f shell of Er gains or loses an electron is missing, and so is any charge that needs one."}, "notes": ["Charges from +2 to 0 were calculated, in a supercell of 96 atoms whose images lie 9.9 Å apart. There, at one mean-value k-point, away from Γ, VASP relaxed seven defect structures with PBEsol, and then, with r²SCAN, the best at each charge that the defect held. A relaxation stops, often at its first step in the second functional, once it is predicted to gain under 4 meV more in the first or 8 meV in the second, and that gain is counted. One that runs out of steps may have up to 50 meV left. The size correction (after Kumagai and Oba) uses a static permittivity of 7.4 to 10.7 by axis.", "Only the nearest neighbours are listed, so longer bonds may be left out.", "The remaining notes are on the crystal's structure and ground state.", "r²SCAN binds monovalent Cu in oxides too weakly against divalent Cu and the metal, by about 0.1 eV for each Cu atom in our test against measurement. So it makes Cu₂O unstable against CuO and Cu, though the real one is stable.", "r²SCAN puts Cu's and Ag's filled d levels too high, so such a compound's gap is typically 0.8 to 1.5 eV too narrow, and can close."], "caution": "Some of these results are doubtful; see the notes after them.", "structure": {"cell": {"a": 2.864, "c": 11.775}, "sites": [["Ag", "1a", 0, 0, 0], ["Cu", "1d", "1/3", "2/3", 0.5], ["Al", "2i", "2/3", "1/3", 0.2606], ["O", "2g", 0, 0, 0.1794], ["O", "2h", "1/3", "2/3", 0.3421]], "relaxed_in": "r²SCAN", "starting_structure": "a calculated one from the Open Quantum Materials Database"}, "values": {"host_band_gap_eV": 2.34, "stable_charges": [2, 1, 0], "further_charges_may_be_stable": true, "transition_levels": [{"charges": "+2/+1", "above_valence_band_eV": 0.96, "below_conduction_band_eV": 1.38}, {"charges": "+1/0", "above_valence_band_eV": 1.5, "below_conduction_band_eV": 0.84}]}, "ground_state": {"method": "r²SCAN", "program": "our DFT code", "energy_above_hull_meV_per_atom": 27, "magnetic_order": "none"}, "notes_on_the_results": {"notes": ["VASP then ran HSE06 on three of the defect's structures and on the perfect cell, with the atoms held. Those are the states that were stable in r²SCAN or might become so, and the hybrid hasn't tested any other charge. The valence-band top is the perfect cell's highest level, moved by r²SCAN's step from its k-point to the true top, and the gap of 2.3 eV is HSE06's by our DFT code.", "As the Fermi level rises through the gap, the defect's charge goes from +2 to +1, then 0. (+2/+1) lies 0.96 eV above the valence-band top and 1.38 eV below the conduction-band bottom. (+1/0) lies 1.50 eV above the valence-band top and 0.84 eV below the conduction-band bottom. No negative state was found to be stable in the gap.", "Counting from the valence-band top, the study from r²SCAN's energies, in the same gap, has (+2/+1) at 1.10 eV; (+1/0) at 1.60 eV.", "At a charge of +2, it has 2 O at 2.10 Å, where Ag had 2 O at 2.11 Å. At a charge of +1, with one unpaired electron and 33% of the atoms' spin on one Er, it has 2 O at 2.11 Å, where Ag had 2 O at 2.11 Å. At a charge of 0, it has 2 O at 2.13 Å, where Ag had 2 O at 2.11 Å.", "The 4f electrons of Er are held in the core, so any band edge, level or trapping that they would bring is left out. No run was made at a negative charge, since the search stops where PBEsol shows no level of the defect's own for more electrons, so such a state isn't ruled out."]}, "run_times": {"this_property": ["Our DFT code, r²SCAN single point (8 atoms, 128 k-points): 7 s on 4 vCPUs (AMD EPYC).", "Our DFT code, HSE06 single point with band energies (8 atoms, 300 k-points, bands at 4 k-points): 55 s on 16 vCPUs (AMD EPYC).", "Our DFT code, r²SCAN single point with band energies (8 atoms, 300 k-points, bands at 4 k-points): 6 s on 4 vCPUs (AMD EPYC).", "Our DFT code, r²SCAN DFPT Γ-point phonons, permittivity and Born charges with their ground state (8 atoms, 300 k-points, further k-points of its own for the field's response): 18 s on 16 vCPUs (AMD EPYC).", "pydefect, finite-size charge corrections, 7 runs: 2 to 3 s each on 4 vCPUs (AMD EPYC), summing to 18 s.", "Its runs, timed or not, include those on the perfect crystal, and the semilocal search for the defect's structures."]}}